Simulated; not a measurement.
{"formula": "CeBrCl2", "space_group": "P2_1/m", "property": "effective masses", "method": {"name": "r²SCAN+U without spin–orbit coupling or phonons, as the bare bands' conductivity masses, averaged over each edge's carriers at 300 K", "program": "The DFT code and BoltzTraP2 26.3.1"}, "notes": ["A carrier's mass is the harmonic mean over directions.", "The distance to the next band is the least at one k-point, among the states within 0.1 eV of the edge.", "A density-of-states mass is that of one band with both spins which would hold as many carriers.", "The moments are held in their order, which a real crystal may have lost at 300 K. Another order, even of nearly the same energy, can halve or double a heavy mass.", "Values are capped at 50 mₑ. A heavier mass is only rough, and the interpolation's noise can make it far too light.", "These masses can depend strongly on the U, and with the same U two codes differed by a quarter in one of our tests. Real carriers in such a crystal may hop as small polarons, which are left out.", "Coordinates of k are in the reciprocal axes of the conventional cell.", "The remaining notes are on the crystal's structure and ground state.", "In our tests on UO₂, CeO₂ and CeF₃, the gap in r²SCAN+U was about 1 to 3 eV too narrow (against the measured gaps in Chen and Kaltsoyannis, J. Phys. Chem. C 126, 11426, 2022; Lukens et al., Chemical Science, 2023; and Itoh et al., Journal of Luminescence, 2009).", "r²SCAN+U can choose the wrong magnetic order, or give one to a crystal that really has none."], "caution": "Some of these results are doubtful; see the notes after them.", "values": {"electron_mass_mₑ": "over 50", "electron_masses_by_direction_mₑ": {"along b": 29, "at 12° from the normal to the ab plane": "over 50", "at 12° from a": "over 50"}, "electron_density_of_states_mass_mₑ": 34, "effective_density_of_conduction_states_at_300_K_per_cm3": 5e+21, "conduction_bottom_at": "zone-boundary point k = (0, 0.5, 0.5)", "distance_to_the_next_conduction_band_of_its_spin_eV": 0.0, "distance_to_the_conduction_bottom_of_the_other_spin_eV": 0.88, "hole_mass_mₑ": 36, "hole_masses_by_direction_mₑ": {"along b": 13, "at 11° from the normal to the ab plane": "over 50", "at 11° from a": "over 50"}, "hole_density_of_states_mass_mₑ": 19, "effective_density_of_valence_states_at_300_K_per_cm3": 2.1e+21, "valence_top_at": "zone-boundary point k = (0.5, 0, 0)", "distance_to_the_next_valence_band_of_its_spin_eV": 0.0, "distance_to_the_valence_top_of_the_other_spin_eV": 0.91}, "structure": {"cell": {"a": 7.461, "b": 4.355, "c": 7.726, "beta": 117.36}, "sites": [["Ce", "2e", 0.1705, 0.25, 0.3366], ["Br", "2e", 0.7833, 0.25, 0.9213], ["Cl", "2e", 0.1008, 0.25, 0.6858], ["Cl", "2e", 0.5967, 0.25, 0.4042]], "relaxed_in": "r²SCAN+U (U = 1 eV on Ce)", "starting_structure": "a calculated one from the Open Quantum Materials Database"}, "ground_state": {"method": "r²SCAN+U", "program": "dft", "energy_above_hull_meV_per_atom": 0, "magnetic_order": "ferromagnetic", "kind_of_order_is_decided_in_this_method": false}, "notes_on_the_results": {"notes": ["Electrons, whose edge lies at the zone-boundary point k = (0, 0.5, 0.5): 29.2 mₑ along b, 540 at 12° from the normal to the ab plane and 750 at 12° from a, with a harmonic mean of 80. Their density-of-states mass, that of one band with both spins which would hold as many carriers as all their valleys do, is 34.1 mₑ. Two bands of one spin meet at the edge, to within 5 meV. The other spin's edge lies about 0.88 eV higher.", "Holes, whose edge lies at the zone-boundary point k = (0.5, 0, 0): 12.7 mₑ along b, 410 at 11° from the normal to the ab plane and 750 at 11° from a, with a harmonic mean of 36.4. Their density-of-states mass, that of one band with both spins which would hold as many carriers as all their valleys do, is 19.0 mₑ. At the edge's own wavevector, the next band of its spin lies 0.02 eV lower. Among the states within 0.1 eV of the edge, that vertical distance falls to zero. The other spin's edge lies about 0.91 eV lower.", "HSE06 puts the conduction bottom at Γ, so the electrons' masses may differ from these.", "HSE06 puts the valence top at Γ, so the holes' masses may differ from these.", "The gap of these bands, 1.94 eV, is well under HSE06's, 4.62, so their edges may be other states than the real ones, or have other shapes.", "The conduction band may be cerium's 4f, which r²SCAN misplaces.", "A check of the slopes at some points suggests that the interpolation makes the electrons about 8% too heavy.", "The remaining notes are on the crystal's structure and ground state.", "The magnetic order is undecided, since the lowest states are too close to rank with confidence.", "The gap depends on the order: in r²SCAN+U and on the same k-points, another state, with opposed spins and no net moment, has a gap that is 0.08 eV wider."], "on_the_method": {"known_error": "We have no test on magnets or on bands as narrow as its electrons' and holes', whose masses depend strongly on the functional and the U, and whose real carriers often hop as small polarons."}}, "run_times": {"this_property": ["r²SCAN+U single point with band energies, 5 runs (8 atoms, 180 k-points, spin-polarised): from 67 s (bands at 2 k-points) to 1.7 min (bands at 320 k-points) on 16 vCPUs (Intel Xeon), summing to 6.9 min.", "BoltzTraP2, band interpolation and Boltzmann transport (8 atoms, 8 bands, 85 irreducible k-points): 6 s on 4 vCPUs (AMD EPYC).", "Together these used 1.9 vCPU-hours."]}}